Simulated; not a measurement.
{"formula": "Sb2Si3O9", "space_group": "P6_3/m", "property": "band gap", "method": {"name": "HSE06, without phonons or spin–orbit coupling, but for the values that name the coupling", "program": "dft"}, "notes": ["HSE06's band edges were sought on its k-mesh, at points where the ground state's bands lie at or near their edges, and where its own levels pointed to a narrower gap. So a place that symmetry doesn't fix is usually taken from those bands, and is only rough.", "The change that spin–orbit coupling makes to the gap is from HSE06 made self-consistent with it.", "Coordinates of k are in the reciprocal axes of the conventional cell."], "values": {"band_gap_eV": 5.49, "gap_type": "indirect", "valence_top_at": "Γ", "conduction_bottom_at": "K", "least_direct_gap_eV": 5.75, "least_direct_gap_at": "near k = (0.31, 0.08, 0)", "band_gap_with_spin_orbit_eV": 5.45, "least_direct_gap_with_spin_orbit_eV": 5.71}, "structure": {"cell": {"a": 6.879, "c": 9.147}, "sites": [["Sb", "4f", "1/3", "2/3", 0.0188], ["Si", "6h", 0.2799, 0.0753, 0.25], ["O", "6h", 0.0656, 0.8189, 0.25], ["O", "12i", 0.0995, 0.678, 0.6038]], "relaxed_in": "r²SCAN+rVV10", "starting_structure": "a calculated one from the Materials Project"}, "ground_state": {"method": "r²SCAN+rVV10", "program": "dft", "energy_above_hull_meV_per_atom": 0, "band_gap_eV": 4.65, "band_gap_with_spin_orbit_eV": 4.61, "magnetic_order": "none"}, "notes_on_the_results": {"on_the_method": {"known_error": "In our tests on crystals other than halides to which it gave 4 to 6 eV, HSE06 missed 14 measured band gaps by 0.4 eV on average, nearly always too narrow, and 28 edges of absorption by as much, either way."}}, "run_times": {"this_property": ["HSE06 single point with band energies, 2 runs (28 atoms, 18 k-points): 21 s (bands at 1 k-point) and 22 s (bands at 2 k-points) on 16 vCPUs (AMD EPYC).", "HSE06+SOC single point with band energies (28 atoms, 18 k-points, bands at 1 k-point): 91 s on 32 vCPUs (AMD EPYC).", "Together these used 60 vCPU-minutes."]}}